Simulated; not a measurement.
{"series": "on hydroxylated monoclinic HfO₂(-111), with 2.3 terminal OH and 2.3 bridging OH per nm²: a precursor of Mo binds at O–H and loses Cl as HCl", "what_changes": "the rest of the precursor", "about": "These values are gathered from the members' own records, and the series may have further members that aren't given here. A pair of members is compared in the methods that have both. The methods disagree on it if two put it in opposite orders, each by more than any stated margin, and it's otherwise too close to tell if one is within that margin. Signs are counted likewise. A percentage is null where the mean size is within the margin. Agreement between methods doesn't show that they're right.", "quantities": [{"quantity": "the barrier from the lowest earlier minimum on the surface to the saddle, in eV"}, {"quantity": "the largest rise on the whole way from the reactants to the products, any desorption included, in eV"}, {"quantity": "the saddle's energy from the gas, in eV"}, {"quantity": "the adsorption energy, in eV", "methods_and_checks": ["Plane-wave PAW DFT on slabs in the DFT code, with no zero-point terms. A learned potential proposed the structures, r²SCAN+rVV10 converged them, and any other method is a single point on those. This sort of step missed our check against measurements. Against 4 measured apparent activation energies, of silanes with silica's OH and of water with Al–CH₃, with zero-point terms added, r²SCAN+rVV10 was off by 0.27 eV on average (31% of their mean size), and too low in 2. On the same structures the error was 0.26 eV (30%) in HSE06-D3(BJ), 0.28 eV (33%) in rev-vdW-DF2, 0.48 eV (56%) in RPBE. Of 5 differences over 0.3 eV between those cases, r²SCAN+rVV10 had the right sign in 3, and was off by 0.45 eV (55%) on average. One reference was measured in supercritical CO₂, and one is our slope through two measured rates. No barrier of a metal precursor, or on a nitride, was checked. As a rough test of energies, one molecule's ligand exchanges in r²SCAN+rVV10 released this share of a whole cycle's measured heat, which includes the film's condensation: 72% for Al₂O₃. RPBE has no dispersion term, so can put a state that dispersion binds, as it does a large adsorbed molecule, far too high. The methods' agreement is therefore also counted without it."], "members": [{"member": "MoCl₅", "note": "Its own record lists a doubt. In its adsorbed state a bond of the surface's own has already changed. A deeper minimum, in which a bond had already parted, isn't counted.", "r²SCAN+rVV10": -3.06, "HSE06-D3(BJ)": -3.28, "rev-vdW-DF2": -2.58, "RPBE": -0.89}, {"member": "MoOCl₄", "note": "Its own record lists a doubt. A deeper minimum, in which a bond had already parted, isn't counted.", "r²SCAN+rVV10": -1.93, "HSE06-D3(BJ)": -2.02, "rev-vdW-DF2": -1.61, "RPBE": -0.26}, {"member": "MoO₂Cl₂", "note": "Its own record lists a doubt.", "r²SCAN+rVV10": -2.4, "HSE06-D3(BJ)": -2.44, "rev-vdW-DF2": -1.89, "RPBE": -0.35, "ωB97M-V": -2.41}], "agreement": {"margin": 0.03, "all methods but RPBE": {"on_each_member's_sign": {"agree": 3, "disagree": 0}, "on_each_pair's_order": {"agree": 3, "disagree": 0}}, "all methods": {"on_each_member's_sign": {"agree": 3, "disagree": 0}, "on_each_pair's_order": {"agree": 3, "disagree": 0}}, "HSE06-D3(BJ) against r²SCAN+rVV10": {"on_each_member's_sign": {"agree": 3, "disagree": 0}, "on_each_pair's_order": {"agree": 3, "disagree": 0}, "mean_difference": -0.117, "mean_absolute_difference_as_percent_of_the_mean_size": 4.7, "mean_absolute_difference_in_changes_between_members_as_percent_of_their_mean_size": 15.9}, "rev-vdW-DF2 against r²SCAN+rVV10": {"on_each_member's_sign": {"agree": 3, "disagree": 0}, "on_each_pair's_order": {"agree": 3, "disagree": 0}, "mean_difference": 0.437, "mean_absolute_difference_as_percent_of_the_mean_size": 17.7, "mean_absolute_difference_in_changes_between_members_as_percent_of_their_mean_size": 16.8}, "RPBE against r²SCAN+rVV10": {"on_each_member's_sign": {"agree": 3, "disagree": 0}, "on_each_pair's_order": {"agree": 3, "disagree": 0}, "mean_difference": 1.96, "mean_absolute_difference_as_percent_of_the_mean_size": 79.7, "mean_absolute_difference_in_changes_between_members_as_percent_of_their_mean_size": 44.2}}}, {"quantity": "the reaction energy, in eV", "methods_and_checks": ["Plane-wave PAW DFT on slabs in the DFT code, with no zero-point terms. A learned potential proposed the structures, r²SCAN+rVV10 converged them, and any other method is a single point on those. This sort of step missed our check against measurements. Against 4 measured apparent activation energies, of silanes with silica's OH and of water with Al–CH₃, with zero-point terms added, r²SCAN+rVV10 was off by 0.27 eV on average (31% of their mean size), and too low in 2. On the same structures the error was 0.26 eV (30%) in HSE06-D3(BJ), 0.28 eV (33%) in rev-vdW-DF2, 0.48 eV (56%) in RPBE. Of 5 differences over 0.3 eV between those cases, r²SCAN+rVV10 had the right sign in 3, and was off by 0.45 eV (55%) on average. One reference was measured in supercritical CO₂, and one is our slope through two measured rates. No barrier of a metal precursor, or on a nitride, was checked. As a rough test of energies, one molecule's ligand exchanges in r²SCAN+rVV10 released this share of a whole cycle's measured heat, which includes the film's condensation: 72% for Al₂O₃. RPBE has no dispersion term, so can put a state that dispersion binds, as it does a large adsorbed molecule, far too high. The methods' agreement is therefore also counted without it."], "members": [{"member": "MoCl₅", "note": "Its own record lists a doubt. A deeper minimum, in which a bond had already parted, isn't counted.", "r²SCAN+rVV10": -2.9, "HSE06-D3(BJ)": -3.16, "rev-vdW-DF2": -2.37, "RPBE": -0.94}, {"member": "MoOCl₄", "note": "Its own record lists a doubt. In RPBE another of its products lies lower. A deeper minimum, in which a bond had already parted, isn't counted.", "r²SCAN+rVV10": -1.74, "HSE06-D3(BJ)": -1.99, "rev-vdW-DF2": -1.37, "RPBE": -0.08}, {"member": "MoO₂Cl₂", "note": "Its own record lists a doubt.", "r²SCAN+rVV10": -1.88, "HSE06-D3(BJ)": -1.87, "rev-vdW-DF2": -1.51, "RPBE": -0.49, "ωB97M-V": -1.8}], "agreement": {"margin": 0.03, "all methods but RPBE": {"on_each_member's_sign": {"agree": 3, "disagree": 0}, "on_each_pair's_order": {"agree": 2, "disagree": 1}}, "all methods": {"on_each_member's_sign": {"agree": 3, "disagree": 0}, "on_each_pair's_order": {"agree": 2, "disagree": 1}}, "HSE06-D3(BJ) against r²SCAN+rVV10": {"on_each_member's_sign": {"agree": 3, "disagree": 0}, "on_each_pair's_order": {"agree": 2, "disagree": 1}, "mean_difference": -0.167, "mean_absolute_difference_as_percent_of_the_mean_size": 8.0, "mean_absolute_difference_in_changes_between_members_as_percent_of_their_mean_size": 23.3}, "rev-vdW-DF2 against r²SCAN+rVV10": {"on_each_member's_sign": {"agree": 3, "disagree": 0}, "on_each_pair's_order": {"agree": 3, "disagree": 0}, "mean_difference": 0.423, "mean_absolute_difference_as_percent_of_the_mean_size": 19.5, "mean_absolute_difference_in_changes_between_members_as_percent_of_their_mean_size": 13.8}, "RPBE against r²SCAN+rVV10": {"on_each_member's_sign": {"agree": 3, "disagree": 0}, "on_each_pair's_order": {"agree": 3, "disagree": 0}, "mean_difference": 1.67, "mean_absolute_difference_as_percent_of_the_mean_size": 76.8, "mean_absolute_difference_in_changes_between_members_as_percent_of_their_mean_size": 49.1}}}]}